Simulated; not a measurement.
{"title": "On fluorinated α-Al₂O₃(0001), with 10.2 F per nm², one Al atom takes 1 acnac in exchange for the surface's halide", "sort": "ligand exchange", "process": "A model of a step in thermal atomic layer etching. Materials and reagents are varied systematically, so this pair needn't be a known or workable etch.", "surface": "fluorinated α-Al₂O₃(0001), with 10.2 F per nm². The reacting atom is one of the top Al atoms, chosen for its bonds to F. As prepared it has 2 O and 2 F as neighbours, of which 1 F is terminal. But the starting surface here is a rebuilt form that a search found, 0.97 eV below the prepared one in r²SCAN+rVV10, in which the Al atom has moved 5.5 Å and has 3 F and 3 O as neighbours.", "notation": "Each energy is that of its equation's right side less the left, so it's negative where energy is released. What isn't in square brackets is a gas. acnac is 4-iminopent-2-en-2-olate.", "series": [{"series": "On fluorides and fluorinated surfaces, a metal atom takes 1 acnac in exchange for the surface's halide", "what_changes": "the surface", "here": "fluorinated α-Al₂O₃(0001), with 10.2 F per nm²"}, {"series": "On fluorinated α-Al₂O₃(0001), with 10.2 F per nm², one Al atom takes 1 of an anionic ligand in exchange for the surface's halide", "what_changes": "the ligand", "here": "acnac"}, {"series": "On fluorinated α-Al₂O₃(0001), with 10.2 F per nm², one Al atom takes one acnac after another", "what_changes": "their number", "here": 1}], "method": {"slab": "The slab was cut from the bulk crystal, with 4 Al–O₃–Al layers, of which the lowest is held. Some of the top layer's O were each exchanged for two F, at places that were sought with the learned potential PET-MAD and ranked in r²SCAN+rVV10. Its back has the same ending, which is held too. For this record DFT relaxed all but the 42 held atoms of the slab's 154 (Al₅₆O₇₀F₂₈), in a periodic cell of 12.58 by 12.58 Å at 120° (1.37 nm²) that is 30 Å high.", "dft": "Plane-wave PAW DFT in our DFT code, with a cutoff of 570 eV (around which the plane waves fade out), the Γ point alone, Gaussian smearing of 0.02 eV and a dipole correction. Each gas is one molecule in a box, at the same cutoff. Structures were converged on r²SCAN+rVV10's own forces, to 0.03 eV/Å unless a doubt says otherwise, by our optimiser, in which a learned potential only chooses the next point. Each energy is then a single point with a search for lower electronic states, magnetic ones included. The values in HSE06-D3(BJ), rev-vdW-DF2, RPBE and ωB97M-V are such single points on r²SCAN+rVV10's structures, and not those methods' own minima or saddles. RPBE has no dispersion term, so can put a state that dispersion binds, as it does a large adsorbed molecule, far too high.", "search": "Each changed surface was searched with the potential PET-MAD-S 1.6, learned from r²SCAN without spin, with D3(BJ) added, in 432 to 672 relaxations from random starts, short hot dynamics, ligands placed anew and hops of anions. Only forms in which every ligand is whole and bonded to the reacting atom, and no other metal atom has moved by over 1.6 Å, were counted. Those counts include a deeper search, from new starts and with more moves of anions, for the starting surface, the surface with 1 acnac on its Al atom and 1 F fewer and the surface without its Al atom and 3 F. The prepared surface stays the start unless DFT puts another form over 0.1 eV lower. A further search began from a form of the state before that DFT had relaxed. The vacancy was also searched without the limit on moves, which found nothing over 0.1 eV below the given form. More starts were then made from these states' forms and their relatives' (with other ligands, or more or fewer, on this slab or a like one), and most were first relaxed and ranked with a second learned potential. Such a start led DFT to the given form of [the starting surface] and [the surface without its Al atom and 3 F]. This record's counts and times leave out that ranking, and the starts that weren't kept. Molecules' shapes and spins were searched with the learned potential OrbMol-v2. DFT relaxed the lowest one or few of each, and its own lowest is given. A lower form may exist."}, "known_errors": ["This sort missed our check against the temperatures at which chlorosilanes and TiCl₄ begin to etch fluoride powders, which tests only an order. Over 17 cases, the energy of an atom's whole removal from one flat face in r²SCAN+rVV10 put 28 of 38 like pairs (74%) in the measured order, where the mark was 75% and chance gives 50%. Those cases rest on seven slabs, and no other ligand or sort of surface was tested.", "A search with twice the effort and another seed led DFT to a form of one of the changed surfaces over 0.1 eV lower in 11 of 46 repeated cases (by up to 1.33 eV). Those repeats were made without any deeper search. On halides, slabs with 1.5 to 2.1 times the atoms changed 12 cases' energies by 0.076 eV on average (2.1% of their mean size), and by at most 0.22. VASP, on the same structures and where it found the same total moments, changed 26 cases' energies by 0.035 eV on average (1.3% of their mean size), and by at most 0.18. A finer k-mesh changed 24 cases' energies by 0.007 eV on average (0.2% of their mean size), and by at most 0.08.", "With two or more ligands on the atom, one search alone can miss a far lower form. ", "Molecules and crystals passed our check of the changes between like cases, against measured or tabulated enthalpies, which include the vibrations that these energies lack. r²SCAN+rVV10's mean errors, with their shares of the enthalpies' mean size, were 0.17 eV (5%) for 19 sublimations of halides, 0.10 eV (9%) for 13 gaseous dimers and adducts, 0.31 eV (33%) for 9 gas reactions that each exchange two to four F for Cl (half of it from InF₃ alone) and 0.33 eV (35%) for 4 reactions that form gaseous acetylacetonates. In the first two groups its values mostly lie above the enthalpies. On r²SCAN+rVV10's structures the four shares were 4, 8, 50 and 52% in HSE06-D3(BJ); 11, 10, 39 and 46% in rev-vdW-DF2; 43, 42, 41 and 53% in RPBE; 4, 5, 35 and 24% in ωB97M-V.", "Energies are electronic ones, extrapolated to no smearing, with no zero-point, thermal or entropy terms and no spin–orbit coupling. They hold for this slab and coverage, and the slab's size wasn't varied for this case.", "These are differences between minima. No barrier was calculated, nor any decomposition of the ligands, and each gas is the one written molecule, though some would condense or form larger ones."], "values": [{"quantity": "energy to take up the last ligand from its acid", "definition": "[the starting surface] + Hacnac → [the surface with 1 acnac on its Al atom and 1 F fewer] + HF", "eV": {"r²SCAN+rVV10": -1.67, "HSE06-D3(BJ)": -1.81, "rev-vdW-DF2": -1.55, "RPBE": -0.86, "ωB97M-V": -1.76}, "agreement": "The 4 methods with dispersion agree on the sign, and span 0.26 eV, or 16% of r²SCAN+rVV10's value. RPBE, without dispersion, has the same sign as r²SCAN+rVV10."}, {"quantity": "energy for the atom to leave with its ligands", "definition": "[the surface with 1 acnac on its Al atom and 1 F fewer] → [the surface without its Al atom and 3 F] + AlF₂(acnac)", "eV": {"r²SCAN+rVV10": 5.04, "HSE06-D3(BJ)": 5.01, "rev-vdW-DF2": 4.49, "RPBE": 2.93, "ωB97M-V": 5.0}, "agreement": "The 4 methods with dispersion agree on the sign, and span 0.55 eV, or 11% of r²SCAN+rVV10's value. RPBE, without dispersion, has the same sign as r²SCAN+rVV10."}, {"quantity": "energy for the atom to leave as its plain halide", "definition": "[the starting surface] → [the surface without its Al atom and 3 F] + AlF₃", "eV": {"r²SCAN+rVV10": 4.46, "HSE06-D3(BJ)": 4.29, "rev-vdW-DF2": 3.89, "RPBE": 2.86, "ωB97M-V": 4.3}, "agreement": "The 4 methods with dispersion agree on the sign, and span 0.57 eV, or 13% of r²SCAN+rVV10's value. RPBE, without dispersion, has the same sign as r²SCAN+rVV10."}, {"quantity": "energy of the whole removal from this site", "definition": "[the starting surface] + Hacnac → [the surface without its Al atom and 3 F] + AlF₂(acnac) + HF", "eV": {"r²SCAN+rVV10": 3.37, "HSE06-D3(BJ)": 3.19, "rev-vdW-DF2": 2.94, "RPBE": 2.07, "ωB97M-V": 3.23}, "agreement": "The 4 methods with dispersion agree on the sign, and span 0.43 eV, or 13% of r²SCAN+rVV10's value. RPBE, without dispersion, has the same sign as r²SCAN+rVV10."}], "states": {"about": "All of these are r²SCAN+rVV10's, unless a key names another method. An atom's number is its place in the cell, and a bonded neighbour is any atom within about 1.3 times the sum of the covalent radii. A slab's gap and edges are those of the whole thin slab at its k-points, surface states and underside included, so they aren't the material's own. Where a molecule has no bound empty level, its LUMO is a state of its box. The dipole is the whole cell's, and is positive where its positive end is on top. Numbers differ from state to state. Positions are those of the reacting atom, its ligands and their bonded neighbours, or of the atoms around a vacancy, with the vacuum along +z.", "each": [{"state": "the starting surface", "formula": "Al₅₆O₇₀F₂₈", "other_starts_relaxed_by_dft_lie_higher_by_eV": [0.2, 0.27, 0.4, 0.97], "bonded_neighbours_Å": {"Al144": "F136 1.73, F149 1.85, F150 1.91, O127 1.89, O125 1.92, O121 1.93"}, "bonds_that_tie_it_to_the_surface_Å": {"Al144": [1.73, 1.85, 1.89, 1.91, 1.92, 1.93]}, "bader_charges_e": {"Al144": 2.62}, "gap_eV": {"r²SCAN+rVV10": 5.84, "HSE06-D3(BJ)": 6.89}, "band_edges_from_the_vacuum_eV": {"r²SCAN+rVV10": {"highest_filled": -8.89, "lowest_empty": -3.05}, "HSE06-D3(BJ)": {"highest_filled": -9.8, "lowest_empty": -2.9}}, "dipole_e_Å": 0.89, "positions_Å": "O121 10.51 3.51 14.92; O125 9.64 1.13 14.73; O127 12.09 1.51 14.76; F136 9.49 2.67 16.96; Al144 10.77 1.96 16.04; F149 10.54 0.27 16.77; F150 12.40 2.51 16.88"}, {"state": "the surface with 1 acnac on its Al atom and 1 F fewer", "formula": "Al₅₆C₅H₈NO₇₁F₂₇", "other_starts_relaxed_by_dft_lie_higher_by_eV": [0.23, 0.23, 0.33, 0.47, 1.44, 1.47, 1.5, 1.5], "bonded_neighbours_Å": {"Al144": "F136 1.75, F151 1.93, O127 1.84, O154 1.88, O121 1.91, O125 1.95"}, "bonds_that_tie_it_to_the_surface_Å": {"Al144": [1.75, 1.84, 1.91, 1.93, 1.95]}, "ligands'_bonds_to_metal_atoms_Å": ["acnac: O154–Al144 1.88, O154–Al145 2.00, N160–Al145 1.88"], "rise_from_its_starting_place_Å": -0.02, "bader_charges_e": {"Al144": 2.61, "O154": -1.44, "N160": -1.48, "sum over the ligands": -0.8}, "gap_eV": {"r²SCAN+rVV10": 3.94, "HSE06-D3(BJ)": 4.81}, "band_edges_from_the_vacuum_eV": {"r²SCAN+rVV10": {"highest_filled": -6.88, "lowest_empty": -2.94}, "HSE06-D3(BJ)": {"highest_filled": -7.39, "lowest_empty": -2.58}}, "dipole_e_Å": 2.21, "positions_Å": "O121 10.54 3.50 14.90; O125 9.66 1.14 14.71; O127 12.14 1.41 14.83; F136 9.50 2.63 16.93; Al144 10.85 1.98 16.02; Al145 13.71 1.37 15.81; F151 10.51 0.24 16.77; O154 12.42 2.39 16.95; C155 12.72 3.03 18.09; C156 11.85 4.18 18.44; C157 13.77 2.61 18.85; C158 14.52 1.42 18.59; C159 15.39 0.89 19.68; N160 14.45 0.79 17.44; H161 11.87 4.92 17.64; H162 10.81 3.86 18.55; H163 12.18 4.66 19.36; H164 13.99 3.15 19.76; H165 14.84 0.85 20.62; H166 15.78 -0.10 19.43; H167 16.23 1.58 19.82; H168 14.93 -0.11 17.44"}, {"state": "Hacnac", "formula": "C₅H₉NO", "bonded_neighbours_Å": {"H1": "N8 1.02"}, "bader_charges_e": {"H1": 0.51, "O2": -1.21, "N8": -1.28}}, {"state": "HF", "formula": "HF", "bonded_neighbours_Å": {"H1": "F2 0.92"}, "bader_charges_e": {"H1": 0.72, "F2": -0.72}}, {"state": "the surface without its Al atom and 3 F", "formula": "Al₅₅O₇₀F₂₅", "other_starts_relaxed_by_dft_lie_higher_by_eV": [0.55, 0.56, 0.66, 0.76, 0.76, 0.93], "bonded_neighbours_Å": {"O125": "Al143 1.69, Al119 1.81, Al106 1.92", "O127": "Al144 1.74, Al113 1.78, Al106 1.87", "O121": "Al141 1.74, Al117 1.78, Al106 1.86", "Al141": "F147 1.64, F134 1.88, O133 1.74, O121 1.74", "Al143": "O125 1.69, O120 1.70, O129 1.71", "F148": "Al144 1.64", "Al119": "O133 1.77, O125 1.81, O88 1.90, O101 1.94, O98 2.00, F136 1.81", "F136": "Al119 1.81, Al110 1.83"}, "gap_eV": {"r²SCAN+rVV10": 5.66, "HSE06-D3(BJ)": 6.65}, "dipole_e_Å": 0.97, "positions_Å": "Al119 8.04 1.61 13.92; O121 10.47 3.60 14.77; O125 9.54 1.13 14.81; O127 12.18 1.55 14.78; F136 6.96 0.37 14.67; Al141 8.96 3.99 15.53; Al143 9.84 -0.53 15.00; F148 13.44 2.67 17.14"}, {"state": "AlF₂(acnac)", "formula": "AlC₅H₈NOF₂", "bonded_neighbours_Å": {"Al1": "F3 1.65, F2 1.65, O4 1.78, N10 1.88"}, "bader_charges_e": {"Al1": 2.59, "F2": -0.89, "F3": -0.89, "O4": -1.36, "N10": -1.45}, "homo_lumo_gap_eV": {"r²SCAN+rVV10": 3.77, "HSE06-D3(BJ)": 4.58}, "positions_Å": "Al1 7.26 10.91 7.54; F2 6.04 11.88 8.07; F3 7.81 11.25 6.01; O4 8.60 10.83 8.71; C5 9.02 9.81 9.37; C6 10.17 10.07 10.28; C7 8.46 8.54 9.28; C8 7.36 8.21 8.45; C9 6.84 6.81 8.50; N10 6.77 9.10 7.67; H11 9.89 10.85 11.00; H12 10.50 9.18 10.81; H13 11.00 10.48 9.69; H14 8.88 7.75 9.88; H15 6.14 6.72 9.33; H16 6.32 6.55 7.58; H17 7.64 6.10 8.67; H18 6.00 8.70 7.14"}, {"state": "AlF₃", "formula": "AlF₃", "bonded_neighbours_Å": {"Al1": "F4 1.63, F3 1.63, F2 1.63"}, "bader_charges_e": {"Al1": 2.6, "F4": -0.87}}]}, "run_times": ["r²SCAN+rVV10 relaxation in our DFT code, with the learned potential PET-MAD choosing the steps, 29 runs (150 to 168 atoms): 47 to 509 s each on 16 vCPUs (AMD EPYC, AMD EPYC 9755, Intel Xeon, Intel Xeon 6975P-C).", "r²SCAN+rVV10 single point in our DFT code, with a search for lower electronic states, 28 runs (150 to 168 atoms): 54 to 229 s each on 16 vCPUs (AMD EPYC, AMD EPYC 9755, Intel Xeon, Intel Xeon 6975P-C).", "search for low forms with the learned potential PET-MAD and D3(BJ), 9 runs (150 to 168 atoms): 1,154 to 7,473 s each on 16 vCPUs (AMD EPYC, Intel Xeon).", "search for low forms with the learned potential PET-MAD and D3(BJ), 2 runs (154 atoms): 2,964 to 3,187 s each on 32 vCPUs (AMD EPYC, Intel Xeon).", "rev-vdW-DF2 single point in our DFT code, with a search for lower electronic states, 4 runs (150 to 168 atoms): 78 to 110 s each on 16 vCPUs (AMD EPYC 9755, Intel Xeon).", "RPBE single point in our DFT code, with a search for lower electronic states, 4 runs (150 to 168 atoms): 58 to 79 s each on 16 vCPUs (AMD EPYC 9755, Intel Xeon).", "HSE06-D3(BJ) single point in our DFT code, with a search for lower electronic states, 4 runs (150 to 168 atoms): 13 to 21 s each on one H100.", "ωB97M-V single point in our DFT code, with a search for lower electronic states, 4 runs (150 to 168 atoms): 32 to 43 s each on one H100.", "search for a molecule's low forms with the learned potential OrbMol-v2, 4 runs (2 to 18 atoms): 16 to 68 s each on 8 vCPUs (AMD EPYC, Intel Xeon).", "r²SCAN+rVV10 relaxation of a molecule in our DFT code, with the learned potential OrbMol-v2 choosing the steps, 4 runs (2 to 18 atoms): 12 to 68 s each on 16 vCPUs (AMD EPYC, Intel Xeon).", "r²SCAN+rVV10 single point of a molecule in our DFT code, with a search for lower electronic states, 4 runs (2 to 18 atoms): 29 to 140 s each on 8 vCPUs (AMD EPYC, Intel Xeon).", "rev-vdW-DF2 single point of a molecule in our DFT code, with a search for lower electronic states, 4 runs (2 to 18 atoms): 18 to 318 s each on 8 vCPUs (AMD EPYC, Intel Xeon).", "RPBE single point of a molecule in our DFT code, with a search for lower electronic states, 4 runs (2 to 18 atoms): 9 to 197 s each on 8 vCPUs (AMD EPYC, Intel Xeon).", "HSE06-D3(BJ) single point of a molecule in our DFT code, with a search for lower electronic states (16 atoms): 19 s on one H200.", "ωB97M-V single point of a molecule in our DFT code, with a search for lower electronic states (16 atoms): 20 s on one H200.", "HSE06-D3(BJ) single point of a molecule in our DFT code, with a search for lower electronic states, 2 runs (2 to 4 atoms): 19 to 20 s each on 8 vCPUs (AMD EPYC).", "ωB97M-V single point of a molecule in our DFT code, with a search for lower electronic states, 2 runs (2 to 4 atoms): 63 to 66 s each on 8 vCPUs (AMD EPYC).", "HSE06-D3(BJ) single point of a molecule in our DFT code, with a search for lower electronic states (18 atoms): 53 s on 16 vCPUs (Intel Xeon 6975P-C).", "ωB97M-V single point of a molecule in our DFT code, with a search for lower electronic states (18 atoms): 131 s on 16 vCPUs (AMD EPYC)."]}